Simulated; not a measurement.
{"formula": "BaCo10As6", "space_group": "Pnma", "property": "altermagnetism and spin splitting", "method": {"name": "r²SCAN", "program": "The DFT code and BoltzTraP2 26.3.1", "known_error": "Its classing of a given order agreed with a second analysis for all 137 antiferromagnets in our tests, and r²SCAN overstated the largest splitting by 40% in the one metal that we set against photoemission (Yang et al., arXiv:2405.12575)."}, "notes": ["The remaining notes are on the crystal's structure and ground state.", "r²SCAN puts the magnetic metals Cr, Fe and Co too low in energy beside many of their compounds, so one that has been made can seem unstable, most of all where that element is among its competing phases.", "r²SCAN can give a metal moments that are too large, or that the real one lacks, and can choose the wrong order."], "values": {"is_altermagnet": true, "largest_spin_moment_within_a_sphere_μB": 1.65, "wave_type": "d", "mean_splitting_in_the_top_1_eV_of_filled_states_eV": 0.009, "mean_splitting_in_the_bottom_1_eV_of_empty_states_eV": 0.01, "largest_splitting_in_those_filled_states_eV": 0.099, "largest_spin_polarisation_of_a_current_percent": null, "is_clearly_below_other_sorts_of_order": false, "best_other_order_less_best_altermagnet_meV_per_magnetic_atom": 3.4}, "structure": {"cell": {"a": 16.304, "b": 6.81, "c": 8.983}, "sites": [["Ba", "4c", 0.2499, 0.25, 0.0405], ["Co", "4c", 0.0414, 0.25, 0.818], ["Co", "4c", 0.2023, 0.25, 0.6552], ["Co", "4c", 0.2972, 0.25, 0.4193], ["Co", "4c", 0.4378, 0.25, 0.2416], ["Co", "8d", 0.0653, 0.0062, 0.2836], ["Co", "8d", 0.0706, 0.059, 0.5693], ["Co", "8d", 0.0736, 0.5628, 0.0073], ["As", "4c", 0.0428, 0.25, 0.0859], ["As", "4c", 0.1577, 0.25, 0.4094], ["As", "4c", 0.3423, 0.25, 0.6678], ["As", "4c", 0.4563, 0.25, 0.9801], ["As", "8d", 0.1489, 0.0058, 0.7901]], "relaxed_in": "r²SCAN", "starting_structure": "a measured one from the Crystallography Open Database"}, "ground_state": {"method": "r²SCAN", "program": "dft", "energy_above_hull_meV_per_atom": 60, "magnetic_order": "antiferromagnetic"}, "notes_on_the_results": {"notes": ["In the calculated order, spins are parallel out to 4.02 Å, and opposed in all of the Co3–Co6 pairs at 4.14 Å and in none of the Co7–Co7 pairs at 4.17 Å. That leaves out the Co atoms with smaller moments. An element's sites are numbered as they come in the structure. The real crystal's pattern can be another.", "It is an altermagnet, of d-wave type. No translation or inversion takes one spin's atoms to the other's, but a twofold screw rotation does. So the two spins' bands are split, with a sign that changes across two surfaces through Γ. Of the orders that were searched, the best that isn't an altermagnet lies 5.3 meV per magnetic atom higher. An order that alternates from cell to cell is no altermagnet. For each of the 7 distinct ways to double the cell, the one that is most like this order was also run, with no atom moved from this order's own relaxed structure. The lowest of those, which alternates across the (100) planes, lies within 4 meV per magnetic atom of it, which is too close to rank. The energy that is given for the best other order counts the lowest of the doubled cells too.", "The splittings leave out spin–orbit coupling, and are between each band and the same band of the other spin at its k-point. A mean splitting is over a mesh of 251 k-points that is skewed to keep off the planes where symmetry allows no splitting. The largest splitting found in the top 1 eV of the filled states is 0.099 eV, between −0.07 and +0.03 eV from the Fermi level, at a point near k = (0.25, 0.02, 0.3). Bands are paired in order of energy, which understates a splitting where they cross. By BoltzTraP2, at 300 K and with one relaxation time for both spins, a current is polarised by 0% at most, which is less than the k-mesh resolves. Here k is in the reciprocal axes of the conventional cell."]}, "run_times": {"this_property": ["r²SCAN single point with band energies, 2 runs (68 atoms, 108 k-points, spin-polarised): 4.4 min (bands at 62 k-points) and 11 min (bands at 63 k-points) on 16 vCPUs.", "BoltzTraP2, band interpolation and Boltzmann transport for one spin (68 atoms, 32 bands, 64 irreducible k-points): 2 s on 16 vCPUs (AMD EPYC).", "r²SCAN single point, 8 runs (spin-polarised): from 1.9 min (68 atoms, 64 k-points) to 41 min (136 atoms, 32 k-points) on 16 vCPUs, summing to 2.9 h.", "Together these used 50 vCPU-hours."]}}